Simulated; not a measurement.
{"formula": "LiNbO3", "space_group": "R3c", "property": "the elastic constants, and the bulk, shear and Young's moduli", "method": {"name": "small strains, starting from the crystal as relaxed in vdW-DF-cx", "program": "VASP 6.6.1", "run_in": "vdW-DF-cx", "as_run": ["VASP strained the relaxed crystal, in vdW-DF-cx."], "in_general": "The cell is strained slightly along each independent direction, its atoms are relaxed, and the elastic constants are read from the stresses, in the ground state's own method and magnetic order. The moduli are Hill's means for a dense polycrystal at 0 K. They say how a perfect crystal gives at first, and nothing of when it yields or breaks. Our DFT code, VASP or ABINIT gives the forces and stresses, and our own scripts fit the constants to them. Outside our DFT code they also relax the atoms, and they correct VASP's stress for its cutoff."}, "notes": ["VASP strained the relaxed crystal, in vdW-DF-cx."], "values": {"bulk_modulus_in_GPa": 115, "shear_modulus_in_GPa": 67, "Young's_modulus_in_GPa": 168}, "structure": {"cell": {"a": 5.147, "c": 13.856}, "sites": [["Li", "6a", 0, 0, 0], ["Nb", "6a", 0, 0, 0.2178], ["O", "18b", 0.0458, 0.344, 0.2818]], "relaxed_in": "vdW-DF-cx", "starting_structure": "a measured one from the Crystallography Open Database"}, "notes_on_the_results": {"notes": ["Elastic constants in GPa (atoms relaxed under strains of about 1%, x along a and y in the plane of a and b): C₁₁ = 202, C₁₂ = 61.0, C₁₃ = 70.2, C₃₃ = 232, C₄₄ = 60.9, C₁₄ = 9.1.", "A polycrystal, by Hill's mean: bulk modulus 115 GPa, shear modulus 66.7 GPa, Young's modulus 168 GPa, Poisson's ratio 0.26."]}, "run_times": {"this_calculation": ["The learned potential PET-OMat, finite-difference Hessian to precondition DFT's relaxation, 5 runs (10 atoms): 9 to 10 s each on 4 vCPUs (Intel Xeon), summing to 49 s.", "VASP, vdW-DF-cx relaxation in a fixed cell for the elastic constants, 5 runs (10 atoms, 6×6×6 k-mesh): from 91 s (2 steps) to 5.1 min (5 steps) on 16 vCPUs (AMD EPYC), summing to 19 min.", "Together these used 5.2 vCPU-hours."]}}